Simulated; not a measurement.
{"formula": "BaY2Te4", "space_group": "Pnma", "property": "point defect", "of": {"defect": "N on Te's site", "site": ["Te", "4c", 0.0914, 0.25, 0.5765]}, "method": {"name": "r²SCAN+rVV10 supercell at one k-point, searched from several starting structures in PBEsol, corrected for its size, and set against HSE06's band edges", "program": "VASP 6.6.1, with our DFT code for the band edges and the permittivity, and pydefect 0.10.1 for the correction", "known_error": "Twenty-four acceptors' levels were 0.26 eV from measured ones on average, and mostly too deep; formation energies were 0.5 eV off for Schottky and Frenkel pairs, nearly all in halides, and a like calculation of neutral oxygen vacancies was 0.8 eV off."}, "notes": ["Charges from +1 to −1 were calculated, in a supercell of 84 atoms whose images lie 13.4 Å apart. There, at one mean-value k-point, away from Γ, VASP relaxed twelve defect structures with PBEsol, and then, with r²SCAN+rVV10, the best at each charge that the defect held. A relaxation stops, often at its first step in the second functional, once it is predicted to gain under 4 meV more in the first or 8 meV in the second, and that gain is counted. One that runs out of steps may have up to 50 meV left. The size correction (after Kumagai and Oba) uses a static permittivity of 14.2 to 15.8 by axis. Of three sites it is on the one that is lowest at a charge of −1, by 0.16 and 0.65 eV in PBEsol. Its other charges were started only there, and on another site its levels may differ. Of the four sites that Te has, only three were calculated.", "N₂ is taken as no richer than at 1000 K and 1 bar, and all else is at 0 K.", "Only the nearest neighbours are listed, so longer bonds may be left out.", "The remaining notes are on the crystal's structure and ground state.", "Without spin–orbit coupling, a narrow gap in r²SCAN+rVV10 of a compound of Sb, Te, Hg or Tl can be too wide as well as too narrow.", "With spin–orbit coupling a gap in r²SCAN+rVV10 is usually too narrow, so it needn't be nearer the real one than the gap without."], "caution": "Some of these results are doubtful; see the notes after them.", "values": {"host_band_gap_eV": 1.41, "stable_charges": [0, -1], "transition_levels": [{"charges": "0/-1", "above_valence_band_eV": 0.03, "below_conduction_band_eV": 1.38, "kind": "shallow acceptor"}], "formation_energy_with_fermi_level_at_valence_band_top_eV": {"0": 2.14, "-1": 2.17}, "formation_energy_with_fermi_level_in_mid_gap_eV": 1.47, "growth_for_these_energies": {"favours_the_defect": "most", "chemical_potentials_from_elements_at_0_K_eV": {"N": -1.03, "Te": -0.88}, "in_equilibrium_with": ["N₂ gas at 1000 K and 1 bar", "solid BaTe from the Materials Project", "solid YN from the Materials Project"]}}, "structure": {"cell": {"a": 13.708, "b": 4.458, "c": 16.193}, "sites": [["Ba", "4c", 0.2385, 0.25, 0.1695], ["Y", "4c", 0.059, 0.25, 0.3906], ["Y", "4c", 0.0815, 0.25, 0.9036], ["Te", "4c", 0.0914, 0.25, 0.5765], ["Te", "4c", 0.2956, 0.25, 0.8387], ["Te", "4c", 0.3723, 0.25, 0.5292], ["Te", "4c", 0.4726, 0.25, 0.284]], "relaxed_in": "r²SCAN+rVV10", "starting_structure": "a measured one from the Crystallography Open Database"}, "ground_state": {"method": "r²SCAN+rVV10", "program": "our DFT code", "energy_above_hull_meV_per_atom": 0, "magnetic_order": "none"}, "notes_on_the_results": {"notes": ["Aligned by the mean electrostatic potential, HSE06's valence-band top lies 0.22 eV below r²SCAN+rVV10's, and its conduction-band bottom 0.11 eV above r²SCAN+rVV10's, whose gap is 1.08 eV with the supercell's settings. These values leave out spin–orbit coupling, which narrows the ground state's gap by 0.20 eV. Unless it is said below, a deep level stays put while those edges move, so its depth changes by that edge's shift.", "The level (0/−1) is shallow: no deeper state of its hole was found by a search that began in PBEsol, and a hydrogen-like model with a calculated band mass of 0.52 free-electron masses binds it by roughly 0.031 eV.", "At a charge of −1, it has 3 Y at 2.17 Å, where Te had 3 Y at 3.04 to 3.08 Å and 2 Ba at 3.56 Å (of which 2 Ba are now 4.40 Å away), and lies 0.9 Å off the site.", "These further numbers aren't settled. A state at a charge of 0 isn't counted, since some of the charge is in a band. If it is counted, then by r²SCAN+rVV10's own states, at +1, 0 and −1, (0/−1) lies 0.07 eV inside the valence band. A carrier in a wide orbital is counted from its band edge there, and moves with it from r²SCAN to HSE06. The energy of so spread a hole depends on the cell. At its one k-point, the perfect crystal's highest filled level lies 0.19 eV below the valence-band top.", "With the Fermi level at the valence-band top, the formation energy is 3.69 eV at a charge of +1. By these runs that charge is never stable, and in a larger cell the defect may not keep it.", "The remaining notes are on the crystal's structure and ground state.", "The ground state's band edges weren't searched for again with spin–orbit coupling, so its gap with that may be too wide."]}, "run_times": {"this_property": ["Our DFT code, r²SCAN single point (28 atoms, 12 k-points): 37 s on 4 vCPUs (AMD EPYC).", "Our DFT code, r²SCAN single point (28 atoms, 60 k-points): 29 s on 16 vCPUs (AMD EPYC).", "Our DFT code, r²SCAN single point with band energies, 2 runs (28 atoms, 12 k-points): 16 s (bands at 7 k-points) and 62 s (bands at 76 k-points) on 16 vCPUs (AMD EPYC).", "Our DFT code, HSE06 single point with band energies (28 atoms, 6 k-points, bands at 2 k-points): 6.2 min on 32 vCPUs (Intel Xeon).", "Our DFT code, r²SCAN single point with band energies (28 atoms, 24 k-points, bands at 4 k-points): 62 s on 4 vCPUs (Intel Xeon Platinum 8259CL).", "Our DFT code, r²SCAN DFPT Γ-point phonons, permittivity and Born charges with their ground state (28 atoms, 24 k-points, further k-points of its own for the field's response): 13 s on one H100 GPU.", "pydefect, finite-size charge corrections, 11 runs: 2 to 3 s each on 4 vCPUs (AMD EPYC), summing to 29 s.", "Its runs, timed or not, include those on the perfect crystal, and any on an element, but not those behind its hull of competing phases."]}}